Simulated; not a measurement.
{"material": "amorphous Ti₃₃Bi₃₁Ta₂₄La₁₂ oxide", "nominal_atomic_percent": {"Bi": 10.67, "La": 4.13, "O": 65.58, "Ta": 8.26, "Ti": 11.36}, "how_its_cells_were_made": "The learned potential PET-MAD-S 1.6 cooled 6 melts of about 98 atoms (starting temperature 4100 to 4400 K) at 89 to 98 K/ps, with its pressure corrected to DFT's, to 45% of their starting temperature, and then to 300 K in a few ps. VASP, in r²SCAN+rVV10 without spin, then relaxed each glass's atoms and volume at 0 K. Springs kept the hot anions from pairing. So fast a quench leaves more disorder than a real glass has, and the composition may really crystallise or unmix.", "cell": "Number 2 of 6. One cell's values scatter about the glass's.", "atoms_in_the_cell": {"Bi": 10, "La": 4, "O": 63, "Ta": 8, "Ti": 11}, "structure": {"method": "A learned potential's quench, last relaxed in r²SCAN+rVV10 by our DFT code.", "cubic_cell_side_angstrom": 10.944, "positions_angstrom": {"Bi": [[10.78, 2.03, 3.06], [7.41, 7.72, 4.65], [1.44, 1.31, 0.16], [8.52, 0.45, 5.86], [1.59, 4.37, 5.13], [5.76, 5.72, 0.02], [5.47, 10.58, 3.55], [3.18, 7.78, 6.0], [7.27, 8.48, 8.91], [10.94, 6.93, 7.9]], "La": [[9.42, 4.69, 10.77], [5.54, 1.58, 0.34], [2.26, 0.77, 6.19], [1.07, 8.02, 0.74]], "O": [[3.11, 8.96, 1.88], [7.92, 9.04, 0.16], [10.76, 4.52, 8.73], [3.48, 10.42, 4.39], [9.4, 6.32, 6.59], [1.23, 7.1, 6.28], [6.41, 5.1, 5.93], [2.87, 6.18, 1.34], [6.27, 1.55, 9.02], [5.13, 5.46, 2.85], [5.3, 8.28, 3.73], [6.96, 3.81, 10.37], [1.09, 2.27, 4.79], [3.87, 6.02, 6.95], [9.91, 3.5, 6.32], [7.52, 6.49, 2.68], [10.19, 0.8, 7.13], [1.41, 10.12, 7.73], [3.02, 6.85, 4.1], [3.71, 3.47, 0.89], [2.93, 4.43, 9.49], [5.41, 1.22, 6.25], [7.97, 9.04, 3.01], [7.45, 2.86, 6.69], [0.19, 4.84, 3.51], [5.23, 7.69, 0.98], [3.07, 8.37, 10.03], [6.17, 7.65, 6.84], [9.04, 9.38, 5.42], [0.84, 3.53, 0.72], [4.52, 1.6, 2.77], [6.25, 3.52, 1.75], [9.7, 7.4, 4.0], [10.37, 1.09, 0.88], [7.59, 0.89, 1.11], [0.86, 8.55, 3.01], [7.75, 6.47, 0.08], [5.73, 9.83, 9.55], [0.94, 10.06, 10.21], [5.71, 6.8, 9.18], [9.6, 0.35, 3.69], [3.66, 1.69, 8.38], [9.12, 10.9, 9.65], [3.69, 3.25, 6.03], [9.96, 8.87, 8.22], [5.94, 3.36, 4.16], [2.81, 3.95, 3.49], [7.05, 10.31, 7.27], [8.4, 4.86, 4.42], [1.58, 3.03, 7.34], [9.92, 9.35, 1.63], [5.29, 3.88, 7.91], [0.8, 10.21, 4.7], [3.89, 10.12, 7.64], [1.47, 0.57, 2.43], [3.56, 10.89, 10.47], [0.81, 6.0, 10.59], [8.97, 2.75, 9.03], [5.32, 10.39, 1.48], [8.74, 4.3, 2.07], [0.48, 1.49, 9.18], [9.92, 6.68, 1.44], [7.67, 5.05, 8.14]], "Ta": [[8.95, 10.78, 0.54], [10.11, 9.33, 3.71], [8.43, 4.73, 6.36], [2.15, 4.81, 0.23], [10.67, 2.82, 8.01], [5.49, 0.16, 7.96], [5.6, 3.16, 6.01], [4.37, 3.47, 2.69]], "Ti": [[2.67, 9.9, 9.2], [4.16, 7.1, 2.74], [8.35, 7.79, 1.46], [7.22, 3.21, 8.73], [7.08, 4.61, 2.94], [10.68, 10.49, 8.58], [5.63, 6.06, 7.43], [9.69, 5.72, 3.12], [4.38, 9.19, 0.45], [2.03, 10.03, 3.29], [3.36, 3.37, 8.01]]}}, "density": {"method": "The volume that VASP's r²SCAN+rVV10 gave after the learned potential's quench.", "known_error": "It was 4% from the measured density (root mean square) in 45 oxide glasses and dense films.", "g_per_cm3": 7.13}, "thermal_conductivity": {"method": "Calculated by the harmonic theory of Allen and Feldman, in r²SCAN+rVV10 without spin, by our plane-wave PAW DFT code. That relaxed the cell's atoms again at its volume, to 0.003 eV/Å, and found its force constants by perturbation theory, at 500 eV and Γ. They were interpolated to 4×4×4 wavevectors, with the long-ranged forces of the Born charges. A mode's diffusivity sums its couplings to the others by the heat flux, and we gave that sum's delta function a Gaussian's standard deviation of 1.1 meV, which is four spacings of the lower half of the modes. The modes have Bose–Einstein statistics, and the structure is frozen at every temperature. Anharmonicity, the long free paths of sound waves, any electrons' heat and a film's interfaces are left out.", "known_error": "It usually reads low, and it failed its check on films. For about 55 bulk oxide glasses at room temperature, it gave a median 0.8 of the measured value, and 0.65 to 1.1 for eight in ten. About a quarter of those were measured as diffusivities, which we multiplied by our own heat capacities. For 19 oxide and nitride films the median was 0.8 too, but that range was 0.5 to 1.6, and it predicted the changes between one laboratory's films no better than assuming none. In–Zn and In–Ga–Zn oxides read 0.45 to 0.75, and no oxide of Hf or Zr could be checked. Other temperatures are nearly unchecked, and the cold values can be much lower still, as Si₃N₄'s was at 100 K.", "at_300_k_w_per_m_k": 0.695, "along_x_y_and_z_at_300_k_w_per_m_k": [0.746, 0.667, 0.673], "by_temperature_w_per_m_k": {"100 K": 0.336, "150 K": 0.467, "200 K": 0.567, "250 K": 0.641, "300 K": 0.695, "400 K": 0.764, "500 K": 0.803, "600 K": 0.827}}, "dielectric_response": {"method": "Perturbation theory in r²SCAN+rVV10 by our DFT code, on a shifted 2×2×2 mesh, with the ions' part from the harmonic modes at Γ. One soft mode can dominate that part in a cell.", "known_error": "These weren't themselves checked against measurements. In 356 oxide cells both constants were a median 2% above those of a method in VASP, whose static constant erred by about 25% against measured oxides. That one was 1.6 to 1.8 times too high for five of nine films with much La or Zr, and only 0.4 to 0.6 of the four highest measured constants, those of Nb₂O₅, SrTa₂O₆, LaLuO₃ and a bismuth borate.", "electronic_dielectric_constant": 5.07, "static_dielectric_constant": 32.5, "mean_born_charges_e": {"Bi": 4.35, "La": 4.46, "O": -2.6, "Ta": 6.14, "Ti": 4.83}}, "run_times": ["r²SCAN+rVV10 relaxation, perturbation theory with a field and Allen–Feldman sums in our DFT code (96 atoms): 640 s on 16 vCPUs (AMD EPYC)."]}